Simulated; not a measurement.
{"material": "amorphous Hf₀.₅In₀.₅O₁.₅N₀.₁₇ on GaN", "family": "amorphous insulators on GaN and silicon carbide", "design": {"channel": "GaN", "host": "Hf", "guest": "In", "share": 0.5, "nitrogen": 0.1}, "what": "one cell of amorphous Hf₀.₅In₀.₅O₁.₅N₀.₁₇", "formula": "Hf21In21N7O63", "method": "Quenched from the melt with the learned potential PET-MAD, which also gave the vibrations, and relaxed with its cell in r²SCAN (our DFT code). The gap with vibrations is from one snapshot, so its difference from the gap at rest is noisy. A gap is at Γ. It passes over one filled level for every 20 anions, and up to as many empty ones that are spread over fewer than ten atoms. The optical permittivity is from r²SCAN in VASP.", "check_against_measurements": {"summary": "Barriers for holes were compared with 18 photoemission values from three groups, mostly of simple oxides on GaN. A change of insulator within one group's values was 0.63 eV off, against 1.03 eV for predicting no change, but among the metal oxides alone it was hardly better than predicting no change. Barriers for electrons failed the same check (1.6 eV off, no better than no change), and oxynitrides, the interface's own dipole and the other properties are unchecked.", "properties": {"barrier for holes": {"bar": "missed, with an error in a change of 0.63 eV, where 0.5 was allowed and predicting no change gives 1.03", "least_change_taken_as_resolved": "0.65 eV"}}, "failed": {"barrier for electrons": "an error in a change of 1.63 eV, against a bar of 0.50 and 1.60 for predicting no change"}}, "known_limit": "Against 12 measured cases on GaN and SiC, ten of this method's conduction edges were within about 0.8 eV, as often high as low. MgO's was about 3 eV too low, and that of an oxide of Al and Ti 1.5 eV too high. So a change in the barrier for electrons between insulators was no better than predicting none.", "caveats": ["By our own rule, a cell is partly crystallised if its cations' strongest Bragg peak is over half a perfect crystal's. Glassy ones have 0.15 to 0.4 of it, and some lie between.", "The hybrid's gaps of these glasses can miss those of real films by about 2 eV either way. Silica's is 9.9 eV against a measured 8.9 (Afanas'ev and Stesmans, 2000), and MgO's barriers on GaN are 2.3 eV for holes and 0.1 for electrons, against a measured 1.2 and 2.8 (Supardan and colleagues, 2019)."], "quench_ps": 14.4, "partly_crystallised": false, "density_g_cm3": 8.004, "optical_permittivity_zz": 4.543, "gap_ev": {"r2scan": 2.181, "hse06": 3.026, "dielectric_dependent_pbe0": 3.515, "dielectric_dependent_pbe0_with_vibrations": 3.446}, "cations": {"Hf": {"anions_around": 6.381, "median_bond_angstrom": 2.123}, "In": {"anions_around": 5.238, "median_bond_angstrom": 2.164}}, "largest_force_left_ev_angstrom": 0.053, "structure_from_learned_potential": {"lattice_angstrom": [[11.467, 0.0, 0.0], [0.0, 11.467, 0.0], [0.0, 0.0, 11.467]], "sites_fractional": [["In", 0.9086, 0.4672, 0.8372], ["Hf", 0.6372, 0.9222, 0.989], ["O", 0.0856, 0.2614, 0.5106], ["In", 0.8882, 0.6434, 0.4753], ["N", 0.3728, 0.6673, 0.6593], ["O", 0.6194, 0.6994, 0.6013], ["In", 0.5317, 0.317, 0.8016], ["In", 0.6012, 0.4288, 0.2874], ["In", 0.2674, 0.5516, 0.7645], ["O", 0.4576, 0.6198, 0.0482], ["Hf", 0.8341, 0.0549, 0.4612], ["O", 0.2404, 0.9553, 0.9517], ["O", 0.7623, 0.959, 0.6059], ["O", 0.213, 0.4378, 0.9184], ["O", 0.9934, 0.7806, 0.4224], ["O", 0.7774, 0.7979, 0.9855], ["O", 0.768, 0.9454, 0.344], ["O", 0.1211, 0.1712, 0.9359], ["O", 0.1002, 0.1167, 0.1806], ["In", 0.7315, 0.7989, 0.7077], ["O", 0.6981, 0.9402, 0.8224], ["O", 0.0278, 0.9629, 0.0278], ["O", 0.1529, 0.1282, 0.7139], ["In", 0.8568, 0.3674, 0.3587], ["O", 0.4701, 0.8932, 0.9314], ["In", 0.8984, 0.0219, 0.1734], ["N", 0.5378, 0.4222, 0.6342], ["O", 0.3778, 0.2344, 0.8646], ["O", 0.4492, 0.4893, 0.8532], ["In", 0.3781, 0.3877, 0.5281], ["O", 0.7825, 0.5177, 0.9511], ["Hf", 0.6871, 0.2076, 0.0712], ["In", 0.0608, 0.7439, 0.2507], ["Hf", 0.1113, 0.5656, 0.0206], ["O", 0.4263, 0.0558, 0.3129], ["O", 0.2074, 0.0645, 0.442], ["Hf", 0.085, 0.1853, 0.349], ["In", 0.2013, 0.2842, 0.8178], ["O", 0.6526, 0.3054, 0.9371], ["Hf", 0.3954, 0.2251, 0.2383], ["Hf", 0.9494, 0.8007, 0.9922], ["In", 0.0357, 0.741, 0.7286], ["O", 0.3313, 0.1054, 0.1006], ["O", 0.9827, 0.0168, 0.3395], ["O", 0.9012, 0.1975, 0.3722], ["O", 0.238, 0.2881, 0.3014], ["Hf", 0.3388, 0.922, 0.3871], ["O", 0.9955, 0.6385, 0.8914], ["N", 0.7503, 0.3673, 0.1916], ["In", 0.6494, 0.6448, 0.9956], ["Hf", 0.2028, 0.9839, 0.1233], ["O", 0.5696, 0.0917, 0.9695], ["O", 0.0282, 0.334, 0.2394], ["O", 0.9883, 0.4215, 0.0047], ["Hf", 0.08, 0.9265, 0.4563], ["Hf", 0.9925, 0.1957, 0.6499], ["O", 0.1048, 0.7403, 0.0697], ["Hf", 0.0825, 0.0071, 0.8503], ["In", 0.5743, 0.6988, 0.4322], ["N", 0.7102, 0.001, 0.1366], ["Hf", 0.6026, 0.2622, 0.533], ["O", 0.5948, 0.787, 0.1061], ["O", 0.2503, 0.3918, 0.6747], ["O", 0.8749, 0.697, 0.6523], ["N", 0.9799, 0.4916, 0.4257], ["O", 0.1784, 0.6363, 0.3267], ["O", 0.9258, 0.1022, 0.7925], ["O", 0.3352, 0.8444, 0.1505], ["In", 0.2597, 0.6584, 0.4904], ["O", 0.1611, 0.8725, 0.7489], ["In", 0.3382, 0.7854, 0.9801], ["Hf", 0.1449, 0.4646, 0.2943], ["N", 0.0006, 0.3617, 0.729], ["O", 0.6992, 0.3814, 0.4483], ["O", 0.1744, 0.9016, 0.289], ["O", 0.8652, 0.175, 0.0725], ["O", 0.006, 0.5643, 0.177], ["Hf", 0.6083, 0.0306, 0.2936], ["O", 0.9095, 0.8284, 0.177], ["Hf", 0.398, 0.0671, 0.9274], ["Hf", 0.7572, 0.0788, 0.7311], ["O", 0.9577, 0.8733, 0.8339], ["Hf", 0.3695, 0.4714, 0.0165], ["N", 0.5031, 0.5735, 0.3213], ["Hf", 0.8492, 0.4915, 0.114], ["O", 0.4075, 0.9545, 0.5419], ["O", 0.9868, 0.0269, 0.5634], ["O", 0.2379, 0.473, 0.4559], ["O", 0.7548, 0.6296, 0.1537], ["In", 0.3064, 0.0987, 0.6059], ["O", 0.5729, 0.1848, 0.2028], ["O", 0.8238, 0.1873, 0.5961], ["In", 0.0297, 0.2504, 0.0682], ["O", 0.6292, 0.6777, 0.8207], ["O", 0.3875, 0.7556, 0.3969], ["O", 0.7521, 0.7028, 0.3752], ["O", 0.2159, 0.8368, 0.521], ["In", 0.4491, 0.713, 0.2146], ["O", 0.3652, 0.0149, 0.7609], ["O", 0.2313, 0.5, 0.1365], ["Hf", 0.7355, 0.8, 0.227], ["O", 0.6609, 0.1235, 0.4345], ["O", 0.4317, 0.3537, 0.1215], ["Hf", 0.5281, 0.587, 0.7072], ["O", 0.4812, 0.3119, 0.3786], ["O", 0.1304, 0.6115, 0.6433], ["O", 0.5686, 0.8542, 0.3129], ["In", 0.3349, 0.8506, 0.6796], ["O", 0.2517, 0.6446, 0.9227], ["O", 0.6248, 0.1886, 0.7012], ["In", 0.0814, 0.4405, 0.5766], ["O", 0.4265, 0.2194, 0.5726]]}, "structure_after_r2scan": {"lattice_angstrom": [[11.341, 0.057, -0.144], [0.057, 11.514, -0.006], [-0.144, -0.006, 11.546]], "sites_fractional": [["In", 0.9073, 0.466, 0.8375], ["Hf", 0.6361, 0.9207, 0.9877], ["O", 0.0871, 0.2603, 0.5135], ["In", 0.8933, 0.6451, 0.4748], ["N", 0.3732, 0.669, 0.662], ["O", 0.6198, 0.6984, 0.6011], ["In", 0.5266, 0.3177, 0.7987], ["In", 0.5954, 0.4274, 0.285], ["In", 0.2713, 0.5505, 0.7645], ["O", 0.4586, 0.618, 0.0478], ["Hf", 0.8312, 0.0535, 0.4607], ["O", 0.2392, 0.9596, 0.9531], ["O", 0.7615, 0.959, 0.606], ["O", 0.214, 0.4378, 0.9186], ["O", 0.998, 0.7798, 0.4189], ["O", 0.7766, 0.7966, 0.9801], ["O", 0.765, 0.9409, 0.348], ["O", 0.119, 0.1716, 0.9362], ["O", 0.0989, 0.1165, 0.1833], ["In", 0.733, 0.7996, 0.7081], ["O", 0.6939, 0.9411, 0.8208], ["O", 0.0278, 0.9622, 0.0277], ["O", 0.1507, 0.127, 0.7157], ["In", 0.8557, 0.3688, 0.3581], ["O", 0.4666, 0.8933, 0.931], ["In", 0.9008, 0.0205, 0.1686], ["N", 0.5402, 0.423, 0.634], ["O", 0.3749, 0.2361, 0.8665], ["O", 0.4493, 0.4896, 0.853], ["In", 0.3802, 0.3867, 0.5287], ["O", 0.7799, 0.5134, 0.9524], ["Hf", 0.6844, 0.2116, 0.0726], ["In", 0.0661, 0.7444, 0.2487], ["Hf", 0.1129, 0.5632, 0.0195], ["O", 0.4229, 0.0577, 0.313], ["O", 0.2079, 0.065, 0.4439], ["Hf", 0.0836, 0.1861, 0.3512], ["In", 0.1935, 0.2866, 0.8176], ["O", 0.6455, 0.3067, 0.9398], ["Hf", 0.3951, 0.2253, 0.24], ["Hf", 0.9492, 0.7996, 0.99], ["In", 0.0375, 0.7395, 0.7314], ["O", 0.3306, 0.1085, 0.101], ["O", 0.9796, 0.0173, 0.3375], ["O", 0.9008, 0.1988, 0.3776], ["O", 0.2366, 0.2892, 0.3018], ["Hf", 0.3452, 0.9234, 0.3934], ["O", 0.9914, 0.6367, 0.891], ["N", 0.7468, 0.3692, 0.1915], ["In", 0.649, 0.6439, 0.9952], ["Hf", 0.2048, 0.9857, 0.1248], ["O", 0.5682, 0.0908, 0.9714], ["O", 0.0246, 0.3351, 0.2394], ["O", 0.9895, 0.4197, 0.004], ["Hf", 0.0813, 0.9272, 0.4536], ["Hf", 0.9893, 0.1961, 0.6468], ["O", 0.1073, 0.738, 0.0683], ["Hf", 0.0817, 0.0077, 0.8495], ["In", 0.5747, 0.6973, 0.4314], ["N", 0.7122, 0.9951, 0.139], ["Hf", 0.6098, 0.261, 0.5341], ["O", 0.5967, 0.7864, 0.1047], ["O", 0.2515, 0.3904, 0.6761], ["O", 0.8765, 0.6999, 0.6496], ["N", 0.9812, 0.4919, 0.4235], ["O", 0.1843, 0.6353, 0.3256], ["O", 0.9255, 0.1023, 0.7887], ["O", 0.3326, 0.844, 0.1451], ["In", 0.2603, 0.6596, 0.4929], ["O", 0.1634, 0.8697, 0.7553], ["In", 0.3311, 0.7879, 0.9748], ["Hf", 0.1474, 0.465, 0.2919], ["N", 0.9996, 0.3613, 0.7277], ["O", 0.6996, 0.3813, 0.4485], ["O", 0.1782, 0.9029, 0.2902], ["O", 0.862, 0.1748, 0.0686], ["O", 0.0108, 0.5636, 0.1751], ["Hf", 0.6067, 0.0284, 0.2914], ["O", 0.9109, 0.8263, 0.1748], ["Hf", 0.3952, 0.0708, 0.9289], ["Hf", 0.7556, 0.0765, 0.7315], ["O", 0.9569, 0.8733, 0.8334], ["Hf", 0.3732, 0.47, 0.0168], ["N", 0.5029, 0.5755, 0.3174], ["Hf", 0.8508, 0.4889, 0.1144], ["O", 0.4114, 0.9572, 0.5478], ["O", 0.9877, 0.0267, 0.5608], ["O", 0.2391, 0.474, 0.4567], ["O", 0.7616, 0.6299, 0.1525], ["In", 0.3069, 0.1024, 0.6092], ["O", 0.5719, 0.1815, 0.2024], ["O", 0.8167, 0.1867, 0.5945], ["In", 0.0291, 0.2494, 0.0689], ["O", 0.632, 0.6774, 0.8202], ["O", 0.3889, 0.7559, 0.4027], ["O", 0.7519, 0.7037, 0.3754], ["O", 0.2185, 0.8391, 0.5244], ["In", 0.447, 0.714, 0.2123], ["O", 0.3643, 0.017, 0.7628], ["O", 0.2355, 0.4981, 0.136], ["Hf", 0.7382, 0.7994, 0.2277], ["O", 0.658, 0.1225, 0.4321], ["O", 0.4362, 0.3545, 0.1257], ["Hf", 0.531, 0.5878, 0.7056], ["O", 0.4812, 0.3112, 0.3795], ["O", 0.1295, 0.611, 0.6431], ["O", 0.5605, 0.8558, 0.3097], ["In", 0.3368, 0.8526, 0.6825], ["O", 0.2489, 0.6439, 0.92], ["O", 0.6268, 0.192, 0.705], ["In", 0.0831, 0.4396, 0.576], ["O", 0.4301, 0.2193, 0.5737]]}, "run_times": ["r²SCAN and HSE06 on the channel's crystal in our DFT code (4 atoms): 11 s on 16 vCPUs (Intel Xeon).", "melt, quench and vibrations of the glass with PET-MAD, 6 runs (112 atoms): 1,562 to 2,369 s each on 4 vCPUs (AMD EPYC, Intel Xeon).", "r²SCAN relaxation of the glass in our DFT code, 6 runs (112 atoms): 341 to 787 s each on 16 vCPUs (Intel Xeon).", "levels of the glass in our DFT code, once with HSE06 and twice with dielectric-dependent PBE0, 6 runs (112 atoms): 690 to 1,390 s each on 16 vCPUs (Intel Xeon).", "melt and quench of the insulator on the channel with PET-MAD, 10 runs (294 atoms): 1,203 to 3,436 s each on 16 vCPUs (AMD EPYC).", "r²SCAN relaxation of the stack in our DFT code, 10 runs (384 atoms): 500 to 1,212 s each on 16 vCPUs (Intel Xeon)."]}